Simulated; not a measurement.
{"formula": "Ba3Sc2Ge4O14", "space_group": "C2", "property": "quasiparticle band gap", "method": {"name": "G₀W₀ from r²SCAN, without phonons or spin–orbit coupling, but for the values that name the coupling", "program": "dft", "known_error": "In our tests on 25 oxides such as SnO₂, CaO and LaAlO₃, G₀W₀ from r²SCAN missed 12 measured band gaps by 0.4 eV on average, either way, and lay 0.3 above 13 edges of absorption."}, "notes": ["For the gap with spin–orbit coupling, each band edge is moved as the coupling moves it in r²SCAN.", "Excitons absorb light below this gap: by some tens of meV in a covalent semiconductor, by up to several tenths of an eV in an oxide, and by 1 to 4 eV where molecular ions or separate groups, such as NO₂⁻ or VO₄³⁻, hold them.", "The DFT code gives the quasiparticle levels, and our own scripts extrapolate them in plane waves and k-points and interpolate them onto a denser mesh of k-points.", "Coordinates of k are in the reciprocal axes of the conventional cell."], "caution": "Some of these results are doubtful; see the notes after them.", "structure": {"cell": {"a": 15.1, "b": 8.331, "c": 5.438, "beta": 91.66}, "sites": [["Ba", "2a", 0, 0, 0], ["Ba", "4c", 0.209, 0.6665, 0.9862], ["Sc", "2a", 0, 0.4537, 0], ["Sc", "2b", 0, 0.6641, 0.5], ["Ge", "4c", 0.1258, 0.3338, 0.4705], ["Ge", "4c", 0.1683, 0.9588, 0.5112], ["O", "4c", 0.0612, 0.2683, 0.224], ["O", "4c", 0.0673, 0.6162, 0.199], ["O", "4c", 0.0881, 0.8417, 0.6478], ["O", "4c", 0.0917, 0.4733, 0.687], ["O", "4c", 0.1575, 0.156, 0.6421], ["O", "4c", 0.1746, 0.9543, 0.1981], ["O", "4c", 0.2288, 0.3985, 0.3406]], "relaxed_in": "r²SCAN", "starting_structure": "a guess, made by putting other elements into another crystal's structure, and relaxing or resizing it with learned potentials"}, "values": {"band_gap_eV": 5.46, "gap_type": "indirect, but nearly direct", "valence_top_at": "zone-boundary point k = (0.5, 0.5, 0)", "conduction_bottom_at": "Γ", "least_direct_gap_eV": 5.49, "least_direct_gap_at": "Γ", "numerical_error_eV": 0.07, "quasiparticle_weight_at_valence_top": 0.76, "quasiparticle_weight_at_conduction_bottom": 0.84, "gap_between_the_same_states_in_r²SCAN_eV": 3.68, "gap_between_the_same_states_with_bare_exchange_eV": 13.0, "band_gap_with_spin_orbit_eV": 5.46, "least_direct_gap_with_spin_orbit_eV": 5.49}, "ground_state": {"method": "r²SCAN", "program": "dft", "energy_above_hull_meV_per_atom": 1, "band_gap_eV": 3.67, "magnetic_order": "none"}, "notes_on_the_results": {"notes": ["Other k-points, in another valley or along a flat band, lie so near an edge in energy that whether the gap is direct is too close to tell. Taken at face value, the valence band is 0.02 eV lower at Γ than at the zone-boundary point k = (0.5, 0.5, 0).", "On 18 k-points, with the screening and the empty bands cut off at 100 eV, G₀W₀'s gap is an unconverged 5.18 eV. Extrapolating the mesh, from 9 and 18 points, changes that by −0.01 eV. Extrapolating the basis, by runs with harder PAW files and cutoffs of up to 260 eV on a coarser mesh, and by a remainder that is fitted to higher cutoffs in small cells, changes it by +0.29 eV. An edge lies between the mesh's points, where the correction is interpolated. The numerical error is about ±0.07 eV, mostly from the basis.", "Spin–orbit coupling changes r²SCAN's gap by under 0.02 eV."]}, "run_times": {"this_property": ["G₀W₀@r²SCAN quasiparticle energies with their ground state, 3 runs (23 atoms): from 34 s (9 k-points, 872 bands, 100 eV screening cutoff) to 5.2 min (2 k-points, 3,351 bands, 260 eV screening cutoff) on 16 vCPUs (Intel Xeon), summing to 7.8 min.", "G₀W₀@r²SCAN quasiparticle energies with their ground state, 3 runs (23 atoms, 2 k-points): from 20 s (872 bands, 100 eV screening cutoff) to 4.2 min (1,742 bands, 165 eV screening cutoff) on 4 vCPUs (Intel Xeon), summing to 5.8 min.", "r²SCAN single point with band energies, 2 runs (23 atoms, 30 k-points): 61 s (bands at 2 k-points) and 66 s (bands at 8 k-points) on 4 vCPUs (Intel Xeon).", "r²SCAN+SOC single point with band energies (23 atoms, 30 k-points, with a search for the band edges over many further k-points): 38 s on 16 vCPUs (Intel Xeon).", "Together these used 2.8 vCPU-hours."]}}